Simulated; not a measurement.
{"formula": "Mn2PdCl8", "space_group": "C2/m", "property": "Bader charges", "method": {"name": "r²SCAN+U+rVV10 (U = 1.7 eV on Mn), with Bader's analysis of the density", "program": "our DFT code", "known_error": "In our tests on over 100 crystals, our DFT code's and VASP's mean charges of an element differed by 0.01 e in the median, and by about 0.3 e at most, in perchlorates, where our DFT code's match a calculation with all the electrons."}, "notes": ["Sites are numbered by element in the order of the structure's list, and are given only where an element's atoms differ by 0.05 e or more.", "A Bader charge is not an oxidation state: in a salt it's usually smaller, and in an alloy it also counts how the atoms share the space.", "Our own script averages the atoms' charges, and gives any maximum of the density on a bond between two like atoms of a non-metal or metalloid to those atoms.", "The remaining notes are on the crystal's structure and ground state.", "In our tests on five chlorides and bromides, the gap in r²SCAN with a U was up to 1.5 eV too narrow.", "r²SCAN+U+rVV10 can choose the wrong magnetic order, or give one to a crystal that really has none."], "caution": "The crystal's structure or ground state is in some doubt; see the notes after the results.", "structure": {"cell": {"a": 10.362, "b": 6.765, "c": 8.269, "beta": 99.12}, "sites": [["Mn", "4i", 0.1254, 0, 0.3794], ["Pd", "2a", 0, 0, 0], ["Cl", "4i", 0.1037, 0, 0.6575], ["Cl", "4i", 0.3394, 0, 0.449], ["Cl", "8j", 0.1166, 0.2381, 0.162]], "relaxed_in": "r²SCAN+U+rVV10 (U = 1.7 eV on Mn)", "starting_structure": "a calculated one from the Alexandria database"}, "values": {"mean_charges_e": {"Mn": 1.56, "Pd": 0.73, "Cl": -0.48}, "charges_of_unlike_sites_e": {"Cl1": -0.53, "Cl2": -0.52, "Cl3": -0.44}, "mean_basin_volumes_Å3": {"Mn": 10.8, "Pd": 18.7, "Cl": 29.1}}, "ground_state": {"method": "r²SCAN+U+rVV10", "program": "our DFT code", "energy_above_hull_meV_per_atom": 135, "magnetic_order": "antiferromagnetic"}, "notes_on_the_results": {"notes": ["The basins leave out 5% of the cell, where the density is under 0.001 electrons per bohr³.", "The remaining notes are on the crystal's structure and ground state.", "The crystal's relaxation moved far from the starting structure."]}, "run_times": {"this_property": ["Our DFT code, r²SCAN+U+rVV10 single point with Bader charges (11 atoms, 144 k-points, spin-polarised): 50 s on 16 vCPUs (Intel Xeon)."]}}